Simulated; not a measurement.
{"formula": "Ni2Pt", "space_group": "C2/m", "property": "orbital make-up of the electronic states", "method": {"name": "r²SCAN, with Löwdin's projections of the states", "program": "our DFT code", "known_error": "In our tests on 61 crystals, our DFT code and VASP agreed within 0.05 eV on a centre and 1 point on a share nine times in ten, but another choice of orbitals often changes a share by 10 to 60% of itself, and typically moves a centre by 0.1 eV, or by 0.3 for an early metal's d and 0.7 for a metal's p."}, "notes": ["Our DFT code projects the states on free atoms' orbitals, made orthogonal by Löwdin's method, and our own script averages over energy, so counts and shares are approximate.", "A shell's centre is the mean energy of the middle 80% of its filled states, over all its element's atoms, and its marks are the means around their 10% and 90% points. Its count includes its share of the bonds, so a formally empty shell has one too.", "Energies are from the Fermi level, and states are counted down to −12 eV. A shell may have gaps between its marks, so its centre is a mean and needn't be a level. Weight in a distant band can pull a mark far out, and the centre too.", "Densities of states are of both spins, and are converged to about 5%, except beside narrow peaks and in dips. Those at the Fermi level are averaged over about 0.1 eV, so beside a steep edge they take in its tail.", "The rest of the states lies in shells that aren't named, such as most elements' outer s, or in no orbital, as between the atoms. Most metals' empty p shells aren't projected on, so their neighbours' counts and shares take in part of that weight.", "These states are calculated without spin–orbit coupling, which would split Pt 5d.", "The remaining notes are on the crystal's structure and ground state.", "r²SCAN can give a metal moments that are too large, or that the real one lacks, and can choose the wrong order."], "values": {"filled_shells": {"Ni 3d": {"electrons_per_atom": 8.8, "centre_eV": -2.19, "lower_mark_eV": -4.3, "upper_mark_eV": -0.7}, "Pt 5d": {"electrons_per_atom": 9.0, "centre_eV": -3.87, "lower_mark_eV": -6.2, "upper_mark_eV": -1.0}}, "states_at_the_fermi_level_per_eV_per_atom": 1.15, "mean_states_per_eV_per_atom_in_ranges_from_the_fermi_level": {"−1.5 to 0 eV": 1.68, "−0.3 to 0 eV": 1.05, "0 to 0.3 eV": 1.04, "0 to 1.5 eV": 0.65}, "shares_at_the_fermi_level_percent": {"Ni 3d": 78, "Pt 5d": 15, "the rest": 7}, "states_at_the_fermi_level_per_eV_per_atom_of_its_element": {"Ni 3d": 1.34, "Pt 5d": 0.52}}, "structure": {"cell": {"a": 11.131, "b": 2.654, "c": 5.192, "beta": 104.52}, "sites": [["Ni", "4i", -0.0014, 0, 0.2329], ["Ni", "4i", 0.3389, 0, 0.9175], ["Pt", "4i", 0.3387, 0, 0.4083]], "relaxed_in": "r²SCAN", "starting_structure": "a calculated one from the Alexandria database"}, "ground_state": {"method": "r²SCAN", "program": "our DFT code", "energy_above_hull_meV_per_atom": 38, "magnetic_order": "ferromagnetic"}, "notes_on_the_results": {"notes": ["Within 1.5 eV of the Fermi level the density of states, per eV and atom and averaged over about 0.1 eV, is highest (2.64) at −1.25 eV. Within 1.5 eV of the Fermi level it is lowest (0.28) at the upper end of that range.", "The remaining notes are on the crystal's structure and ground state.", "Another structure of this formula, one from Alexandria in space group Cmcm, lies 31 meV per atom below the crystal."]}, "run_times": {"this_property": ["Our DFT code, r²SCAN single point with density of states (6 atoms, 1,372 k-points, 8,125-point k-mesh for the density of states, spin-polarised): 78 s on 16 vCPUs (AMD EPYC)."]}}